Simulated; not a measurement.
{"formula": "Ca4Mn2O7", "space_group": "Cmce", "property": "a calculation that gave no result", "of": {"calculation": "magnetocrystalline anisotropy", "settings": {"functional": "r2SCAN", "self-consistent": false}}, "method": {"name": "magnetocrystalline anisotropy, for the crystal as relaxed in r²SCAN+U (U = 1.7 eV on Mn)", "program": "dft"}, "notes": ["The remaining notes are on the crystal's structure and ground state.", "In our tests on oxides, the gap in r²SCAN with a U missed measured ones by 0.5 eV on average, and was about as often too wide as too narrow.", "r²SCAN+U can choose the wrong magnetic order, or give one to a crystal that really has none."], "structure": {"cell": {"a": 12.224, "b": 5.266, "c": 10.055}, "sites": [["Ca", "16g", 0.1516, 0.2128, 0.1246], ["Mn", "8f", 0, 0.2297, 0.376], ["O", "4a", 0, 0, 0], ["O", "8f", 0, 0.0853, 0.6998], ["O", "16g", 0.1604, 0.2297, 0.3809]], "relaxed_in": "r²SCAN+U (U = 1.7 eV on Mn)", "starting_structure": "a calculated one from the Materials Project"}, "ground_state": {"method": "r²SCAN+U", "program": "dft", "energy_above_hull_meV_per_atom": 28, "magnetic_order": "antiferromagnetic"}, "notes_on_the_results": {"notes": ["The anisotropy is not settled, since spin–orbit coupling cants the spins or mixes the levels too strongly for second variation to hold. Second variation gives K = 0.275 MJ/m³, which isn't given as a value. Spin–orbit coupling is added to the collinear state by second variation. In r²SCAN the spin moments within atomic spheres are Mn ±2.95, O2 ±0.04 μB. This calculation leaves out the U, so its moments and gap differ from the ground state's. Without spin–orbit coupling, and on a rough k-mesh, the gap is about 2.0 eV. The finest k-mesh has 360 points, with 178 empty bands and a smearing of 0.05 eV."]}, "run_times": {"this_calculation": ["r²SCAN single point with force-theorem magnetic anisotropy, 2 runs (26 atoms, 45 k-points, spin-polarised): 56 s and 4.1 min (360-point k-mesh for the non-self-consistent bands) on 16 vCPUs (AMD EPYC).", "pymatgen, Ewald sums of magnetic dipoles: 2 s on 4 vCPUs (AMD EPYC).", "Together these used 81 vCPU-minutes."]}}